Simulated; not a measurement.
{"formula": "FeCoPd4", "space_group": "C2/m", "property": "orbital make-up of the electronic states", "method": {"name": "r²SCAN, with Löwdin's projections of the states", "program": "our DFT code", "known_error": "In our tests on 61 crystals, our DFT code and VASP agreed within 0.05 eV on a centre and 1 point on a share nine times in ten, but another choice of orbitals often changes a share by 10 to 60% of itself, and typically moves a centre by 0.1 eV, or by 0.3 for an early metal's d and 0.7 for a metal's p."}, "notes": ["Our DFT code projects the states on free atoms' orbitals, made orthogonal by Löwdin's method, and our own script averages over energy, so counts and shares are approximate.", "A shell's centre is the mean energy of the middle 80% of its filled states, over all its element's atoms, and its marks are the means around their 10% and 90% points. Its count includes its share of the bonds, so a formally empty shell has one too.", "Energies are from the Fermi level, and states are counted down to −12 eV. A shell may have gaps between its marks, so its centre is a mean and needn't be a level. Weight in a distant band can pull a mark far out, and the centre too.", "Densities of states are of both spins, and are converged to about 5%, except beside narrow peaks and in dips. Those at the Fermi level are averaged over about 0.1 eV, so beside a steep edge they take in its tail.", "The rest of the states lies in shells that aren't named, such as most elements' outer s, or in no orbital, as between the atoms. Most metals' empty p shells aren't projected on, so their neighbours' counts and shares take in part of that weight.", "The remaining notes are on the crystal's structure and ground state.", "r²SCAN puts the magnetic metals Cr, Fe and Co too low in energy beside many of their compounds, so one that has been made can seem unstable, most of all where that element is among its competing phases.", "r²SCAN can give a metal moments that are too large, or that the real one lacks, and can choose the wrong order."], "values": {"filled_shells": {"Fe 3d": {"electrons_per_atom": 6.4, "centre_eV": -3.74, "lower_mark_eV": -5.4, "upper_mark_eV": -1.1}, "Co 3d": {"electrons_per_atom": 7.6, "centre_eV": -2.74, "lower_mark_eV": -4.8, "upper_mark_eV": -0.8}, "Pd 4d": {"electrons_per_atom": 9.3, "centre_eV": -3.04, "lower_mark_eV": -5.1, "upper_mark_eV": -1.0}}, "states_at_the_fermi_level_per_eV_per_atom": 0.49, "mean_states_per_eV_per_atom_in_ranges_from_the_fermi_level": {"−1.5 to 0 eV": 1.25, "−0.3 to 0 eV": 0.54, "0 to 0.3 eV": 0.49, "0 to 1.5 eV": 0.85}, "shares_at_the_fermi_level_percent": {"Pd 4d": 35, "Co 3d": 23, "Fe 3d": 17, "the rest": 24}, "states_at_the_fermi_level_per_eV_per_atom_of_its_element": {"Fe 3d": 0.51, "Co 3d": 0.68, "Pd 4d": 0.26}}, "structure": {"cell": {"a": 4.6, "b": 8.316, "c": 4.592, "beta": 107.07}, "sites": [["Fe", "2a", 0, 0, 0], ["Co", "2d", 0, 0.5, 0.5], ["Pd", "4g", 0, 0.339, 0], ["Pd", "4h", 0, 0.1608, 0.5]], "relaxed_in": "r²SCAN", "starting_structure": "a calculated one from the Alexandria database"}, "ground_state": {"method": "r²SCAN", "program": "our DFT code", "energy_above_hull_meV_per_atom": 32, "magnetic_order": "ferromagnetic"}, "notes_on_the_results": {"notes": ["Within 1.5 eV of the Fermi level the density of states, per eV and atom and averaged over about 0.1 eV, is highest (2.18) at −1.00 eV. Within 1.5 eV of the Fermi level it is lowest (0.46) at the upper end of that range."]}, "run_times": {"this_property": ["Our DFT code, r²SCAN single point with density of states (6 atoms, 648 k-points, 4,335-point k-mesh for the density of states, spin-polarised): 83 s on 16 vCPUs (AMD EPYC)."]}}